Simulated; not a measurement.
{"formula": "KEuGeS4", "space_group": "P2_1", "property": "the f ion's valence, multiplet and levels, and the gap that they leave", "method": {"name": "the Hubbard-I limit, starting from the crystal as relaxed in r²SCAN+rVV10", "program": "Elk 10.2.4; Quantum ESPRESSO 7.5 for the free ion's tabulated level and orbital", "run_in": "PBEsol", "as_run": ["Hubbard-I limit, from all-electron PBEsol without spin in Elk, with Eu's 4f electrons held in its core. The model omits their mixing with the bands, and their crystal field. The count is changed on every Eu at once, so a dilute one's levels may differ."], "by_quantity": ["band gap: PBEsol with Hubbard-I f levels", "effective moment of the f ion: the free ion's multiplets, at 300 K", "position of the lowest empty 4f level, valence of the f ion: Hubbard-I limit"], "in_general": "All-electron PBEsol holds the f electrons in the core. Half an electron more or fewer gives the energy to gain or lose one. The free ion's multiplets are added, scaled to the lanthanides' measured spectra and ionisation energies (NIST). Mixing, crystal field and relaxation are left out. The loss energy is within 0.4 eV of EuO's and Ce₂O₃'s measured gaps, the gain energy 1 eV under Eu₂O₃'s (arXiv:1203.6771, cond-mat/0503667). Elk gives the crystal's levels, Quantum ESPRESSO the free ion's level and orbital, and TRIQS its multiplets. Our own scripts integrate the orbital's repulsion, add these up and choose the valence.", "caveats": ["PBEsol puts the filled bands too high.", "The ground state's runs didn't search the filling of the open d or f shell, so a state of lower energy, perhaps with a gap, may have been missed.", "The f level, and any gap that it sets, moves by about 0.3 eV with the size of the sphere in which the f electrons are held."]}, "notes": ["Hubbard-I limit, from all-electron PBEsol without spin in Elk, with Eu's 4f electrons held in its core. The model omits their mixing with the bands, and their crystal field. The count is changed on every Eu at once, so a dilute one's levels may differ."], "structure": {"cell": {"a": 6.617, "b": 6.665, "c": 8.522, "beta": 107.71}, "sites": [["K", "2a", 0.2359, 0, 0.4363], ["Eu", "2a", 0.2657, 0.9743, 0.9426], ["Ge", "2a", 0.2807, 0.5188, 0.1831], ["S", "2a", 0.0742, 0.5726, 0.9283], ["S", "2a", 0.0844, 0.5243, 0.3478], ["S", "2a", 0.4739, 0.2568, 0.7704], ["S", "2a", 0.4786, 0.246, 0.212]], "relaxed_in": "r²SCAN+rVV10", "starting_structure": "a measured one from the Crystallography Open Database"}, "values": {"f_ion's_valence_in_the_Hubbard-I_limit": 3, "energy_to_lift_an_f_electron_into_the_empty_bands_in_the_Hubbard-I_limit_in_eV": 8.0, "energy_to_bring_an_electron_from_the_filled_bands_into_the_f_shell_in_the_Hubbard-I_limit_in_eV": 1.1, "gap_in_the_Hubbard-I_limit_where_it_is_zero_or_a_4f_level_sets_it_in_eV": 1.1, "PBEsol_gap_of_the_bands_other_than_f_at_the_valence_in_the_Hubbard-I_limit_in_eV": 2.3, "free_f_ion's_effective_moment_at_300_K_in_μB": 3.1}, "notes_on_the_results": {"notes": ["Eu is trivalent here, with six 4f electrons. For each Eu, it would cost 8.0 eV to lift one into the empty bands and 1.1 eV to bring one in from the filled bands.", "With trivalent Eu, the other bands have a gap of 2.3 eV, which PBEsol usually makes 1 to 2 eV too small. PBEsol puts the filled bands too high. With Eu³⁺ filling the cells of 15 hosts, the cost of gaining an electron came out 0.2 to 2 eV under the peak of its charge-transfer absorption in them (Dorenbos, J. Mater. Chem. C 11, 8129, 2023), and least so beside Ti, V or S. The smallest gap is that from the filled bands to 4f, here 1.1 eV.", "Before rounding, the two costs add up to 9.1 eV. Of that, 2.3 eV is the bands' gap, and −0.4 eV comes from Hund's rules and spin–orbit coupling. The other 7.2 eV is mostly the screened repulsion U between evenly spread 4f electrons, and partly the Fermi level's shift as the other bands fill or empty.", "The free ion's ground multiplet is ⁷F0, with no moment of its own, and the next lies 54 meV higher. Its effective moment at 300 K is 3.1 μB, all from higher multiplets.", "Leaving the ion in an excited multiplet gives further strong peaks, which cost up to 1.1 eV more in photoemission, and up to 5.3 eV more in inverse photoemission (3.5 for the strongest peak)."]}, "run_times": {"this_calculation": ["Elk, PBEsol all-electron ground state with f electrons in the core, 3 runs (14 atoms): 5.7 to 7.6 min each on 16 vCPUs, summing to 20 min."]}}